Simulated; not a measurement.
{"formula": "CoTi(PO4)2", "space_group": "P-1", "property": "altermagnetism and spin splitting", "method": {"name": "r²SCAN+U (U = 2.3 eV on Co and 1.4 eV on Ti)", "program": "dft", "known_error": "Its classing of a given order agreed with a second analysis for all 137 antiferromagnets in our tests, so it is as sure as the calculated order and structure."}, "notes": ["The remaining notes are on the crystal's structure and ground state.", "In our tests on oxides, the gap in r²SCAN with a U missed measured ones by 0.5 eV on average, and was about as often too wide as too narrow.", "r²SCAN+U can choose the wrong magnetic order, or give one to a crystal that really has none.", "With a U, an order of the d orbitals can distort a crystal far more than it really does."], "structure": {"cell": {"a": 4.857, "b": 5.846, "c": 9.832, "alpha": 90.08, "beta": 90.81, "gamma": 90.38}, "sites": [["Co", "2i", 0.0504, 0.2489, 0.2732], ["Ti", "2i", 0.4535, 0.2497, 0.7739], ["P", "2i", 0.1275, 0.7496, 0.4057], ["P", "2i", 0.4243, 0.7503, 0.9061], ["O", "2i", 0.1622, 0.7469, 0.5564], ["O", "2i", 0.1769, 0.2474, 0.6373], ["O", "2i", 0.2689, 0.2453, 0.1063], ["O", "2i", 0.2782, 0.5499, 0.3312], ["O", "2i", 0.2798, 0.9581, 0.8352], ["O", "2i", 0.2833, 0.9498, 0.3333], ["O", "2i", 0.2841, 0.5423, 0.8315], ["O", "2i", 0.3471, 0.7465, 0.0578]], "relaxed_in": "r²SCAN+U (U = 2.3 eV on Co and 1.4 eV on Ti)", "starting_structure": "a calculated one from the Materials Project"}, "values": {"is_altermagnet": false, "largest_spin_moment_within_a_sphere_μB": 2.58}, "ground_state": {"method": "r²SCAN+U", "program": "dft", "energy_above_hull_meV_per_atom": 34, "magnetic_order": "antiferromagnetic"}, "notes_on_the_results": {"notes": ["In the calculated order, spins are opposed in all of the Co–Co pairs at 4.86 Å and in half at 5.36 Å. The real crystal's pattern can be another.", "It isn't an altermagnet, since a translation takes one spin's atoms to the other's, which makes the two spins' bands the same at every k-point. None of the orders that were searched is one.", "The remaining notes are on the crystal's structure and ground state.", "The crystal's structure is within 0.1 Å of space group P2_1/m.", "The crystal's relaxation began in space group P2_1/m with 24 atoms in the primitive cell, and didn't keep that symmetry."]}}